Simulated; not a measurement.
{"material": "amorphous Si₅₃B₃₀Al₁₇ oxide", "family": "silicate glasses and oxynitrides", "design": {"base": "Si", "second": "B", "second_percent": 30, "third": "Al", "third_percent": 17, "fourth": null, "fourth_percent": 0, "nitrogen": 0}, "nominal_atomic_percent": {"Al": 6.15, "B": 10.85, "O": 63.83, "Si": 19.17}, "method": "One cell of this glass, which learned potentials quenched from the melt and DFT then relaxed. One cell's values scatter about the glass's. Springs kept the hot anions from pairing. So fast a quench leaves more disorder than a real glass has, and the composition may really crystallise or unmix. VASP then calculated the cells in r²SCAN+rVV10 at one k-point, without spin. A cell counts as relaxed if no force is over 0.15 eV/Å. A learned potential proposes how the ions follow a strain or a field, and directions in which it slides are pinned. That can leave one cell's modulus a fifth too high. The moduli are Voigt's averages, an upper bound. Neighbours are counted within 1.32 times the cation's usual distance to its three nearest anions, and their means are over the cations. The mean bond length averages each kind of bond's median. The formation energy is from the elements' crystals and molecules, whose runs had their own cutoff and k-meshes, with no correction. The electrons' responses are plain r²SCAN's. The spectrum is of independent electrons on a finer mesh, with the empty bands raised by HSE06's shift. Tauc's line is fitted where α is 30,000 to 200,000 per cm, and no gap is given where it ends well below the cells' lowest transitions. The index is at 633 nm, from ε∞ in a finite field, with that spectrum's dispersion.", "check_against_measurements": {"summary": "Against measurements on dense films and bulk glasses of oxides and oxynitrides, this method's mean error, and its root-mean-square error in a change, were: density 1% low and 5% (45 cases); Young's modulus 18% low and 21% (29 cases); index 1% high and 3% (34 cases); dielectric constant κ 3% low and 37% (76 cases); Tauc gap 13% low and 23% (31 cases, and 1 with no value). Over amorphous materials of all sorts, they were 1% high and 2% for 50 bond lengths, and 1% high and 13% for 53 coordination numbers. No formation energy or thermal conductivity was compared.", "properties": {"density": {"bar": "met", "least_change_taken_as_resolved": "12%"}, "Young's modulus": {"bar": "missed, with an error in a change of 21% (23% among films), against a bar of 11% and 64% for predicting no change", "least_change_taken_as_resolved": "26%"}, "refractive index": {"bar": "missed, with an error in a change of 4.1% among films, against a bar of 3.5% and 19% for predicting no change", "least_change_taken_as_resolved": "7%"}, "dielectric constant κ": {"bar": "missed, with an error in a change of 37% (45% among films), against a bar of 15% and 90% for predicting no change", "least_change_taken_as_resolved": "57%"}, "Tauc gap": {"bar": "missed, with an error in a change of 23%, against a bar of 9% and 39% for predicting no change", "least_change_taken_as_resolved": "26%"}, "mean bond length": {"bar": "missed, with an error in a change of 2.7% among films, against a bar of 2% and 22% for predicting no change", "least_change_taken_as_resolved": "4%"}, "mean coordination number": {"bar": "missed, with an error in a change of 13% (15% among films), against a bar of 10% and 69% for predicting no change", "least_change_taken_as_resolved": "17%"}}}, "atoms_in_the_cell": {"Al": 6, "B": 10, "O": 62, "Si": 19}, "density_g_per_cm3": 2.134, "youngs_modulus_gpa": 53.0, "mean_coordination": 3.714, "mean_bond_length_angstrom": 1.58, "formation_energy_ev_per_atom": -2.86, "static_dielectric_constant": 3.944, "refractive_index": 1.469, "tauc_gap_ev": 7.212, "bulk_modulus_gpa": 34.038, "shear_modulus_gpa": 21.363, "electronic_dielectric_constant": 2.136, "hse06_gap_between_levels_at_gamma_ev": 6.574, "failures": [], "structure_from_the_learned_potential": {"cubic_cell_side_angstrom": 11.163, "positions_angstrom": {"Al": [[2.137, 4.601, 0.255], [3.84, 4.322, 3.903], [7.119, 1.817, 10.981], [5.437, 3.823, 1.169], [6.136, 4.225, 9.396], [3.753, 6.705, 5.303]], "B": [[1.121, 3.263, 4.612], [2.856, 10.346, 7.826], [6.971, 6.135, 2.054], [8.456, 1.178, 6.269], [9.097, 10.867, 0.22], [8.376, 8.536, 0.405], [7.02, 1.83, 8.129], [1.907, 7.117, 9.709], [9.356, 6.169, 5.043], [4.812, 9.083, 0.958]], "O": [[4.05, 9.516, 11.087], [1.716, 10.534, 0.53], [6.978, 2.525, 9.347], [2.332, 9.496, 6.909], [7.95, 3.479, 3.42], [10.302, 10.729, 0.856], [7.416, 5.395, 9.543], [6.791, 6.163, 6.367], [5.711, 5.678, 1.662], [0.076, 3.137, 3.739], [2.512, 10.253, 9.152], [0.982, 2.7, 5.859], [9.491, 7.02, 6.081], [1.838, 4.433, 7.692], [5.061, 3.987, 10.695], [4.773, 7.723, 6.262], [6.993, 7.214, 2.859], [5.935, 9.793, 1.285], [6.578, 0.734, 2.936], [10.753, 5.776, 8.048], [3.277, 5.724, 0.905], [3.753, 0.097, 7.384], [2.295, 3.113, 10.526], [7.641, 7.553, 10.952], [6.311, 7.584, 8.557], [5.624, 1.152, 0.428], [5.95, 10.14, 4.761], [4.436, 8.014, 1.712], [8.948, 2.145, 5.449], [5.862, 1.492, 7.525], [3.776, 6.202, 3.495], [6.869, 3.665, 5.733], [0.034, 3.631, 9.452], [9.251, 4.823, 5.272], [7.251, 8.756, 6.461], [8.329, 9.157, 4.059], [1.036, 4.243, 1.509], [0.351, 1.169, 10.383], [2.303, 7.286, 8.432], [1.57, 1.869, 8.251], [3.544, 2.647, 6.76], [9.795, 3.303, 1.539], [4.572, 5.024, 5.434], [8.084, 5.433, 1.713], [4.327, 0.036, 2.749], [2.253, 3.911, 4.299], [8.942, 7.497, 8.659], [8.524, 0.891, 11.156], [8.23, 11.096, 5.801], [1.45, 5.783, 10.022], [4.812, 1.26, 5.126], [1.876, 8.088, 10.64], [2.142, 7.112, 5.814], [8.476, 9.725, 10.937], [0.673, 1.567, 1.769], [0.126, 8.216, 7.409], [8.215, 1.513, 7.592], [7.177, 3.195, 0.974], [5.431, 4.4, 7.838], [9.372, 6.706, 3.781], [8.98, 8.31, 1.626], [4.619, 3.508, 2.637]], "Si": [[7.577, 6.976, 9.422], [8.353, 3.841, 1.919], [0.479, 0.426, 0.646], [8.308, 3.546, 4.98], [5.917, 4.792, 6.393], [10.069, 7.155, 7.567], [1.109, 2.4, 9.714], [0.704, 4.905, 8.741], [6.23, 7.6, 6.927], [2.507, 9.621, 10.629], [1.996, 2.917, 7.096], [4.212, 6.46, 1.931], [4.488, 1.347, 6.717], [7.456, 9.794, 5.259], [1.713, 8.014, 7.074], [5.615, 0.188, 1.69], [0.15, 3.079, 2.119], [8.485, 7.882, 3.096], [5.381, 0.281, 3.999]]}}, "structure_relaxed_by_dft": {"cubic_cell_side_angstrom": 11.179, "positions_angstrom": {"Al": [[2.153, 4.598, 0.246], [3.858, 4.324, 3.91], [7.116, 1.83, 10.997], [5.443, 3.853, 1.171], [6.136, 4.237, 9.415], [3.754, 6.709, 5.308]], "B": [[1.129, 3.272, 4.593], [2.87, 10.36, 7.829], [6.987, 6.139, 2.073], [8.465, 1.185, 6.293], [9.098, 10.892, 0.216], [8.37, 8.554, 0.412], [7.017, 1.848, 8.146], [1.944, 7.111, 9.714], [9.378, 6.174, 5.055], [4.836, 9.096, 0.962]], "O": [[4.071, 9.556, 11.119], [1.706, 10.533, 0.51], [6.966, 2.542, 9.368], [2.33, 9.504, 6.923], [7.956, 3.47, 3.421], [10.307, 10.761, 0.853], [7.421, 5.401, 9.562], [6.797, 6.169, 6.383], [5.724, 5.69, 1.667], [0.081, 3.143, 3.719], [2.551, 10.271, 9.163], [0.984, 2.72, 5.848], [9.505, 7.005, 6.113], [1.829, 4.441, 7.694], [5.057, 4.013, 10.714], [4.773, 7.724, 6.271], [7.007, 7.214, 2.891], [5.96, 9.804, 1.306], [6.604, 0.736, 2.942], [10.767, 5.794, 8.104], [3.283, 5.708, 0.93], [3.758, 0.097, 7.365], [2.304, 3.105, 10.535], [7.64, 7.564, 10.975], [6.309, 7.587, 8.575], [5.634, 1.146, 0.43], [5.958, 10.175, 4.783], [4.459, 8.011, 1.691], [8.952, 2.151, 5.464], [5.859, 1.509, 7.542], [3.796, 6.214, 3.506], [6.873, 3.677, 5.733], [0.039, 3.631, 9.469], [9.261, 4.824, 5.261], [7.25, 8.766, 6.48], [8.332, 9.172, 4.088], [1.016, 4.249, 1.471], [0.357, 1.158, 10.381], [2.31, 7.278, 8.427], [1.567, 1.877, 8.249], [3.541, 2.656, 6.757], [9.797, 3.291, 1.529], [4.578, 5.03, 5.442], [8.097, 5.431, 1.731], [4.346, 0.044, 2.757], [2.268, 3.911, 4.275], [8.943, 7.509, 8.677], [8.514, 0.897, 11.174], [8.232, 11.113, 5.839], [1.49, 5.775, 10.033], [4.842, 1.289, 5.132], [1.932, 8.088, 10.643], [2.142, 7.113, 5.817], [8.478, 9.742, 10.954], [0.679, 1.572, 1.748], [0.128, 8.218, 7.427], [8.216, 1.535, 7.614], [7.17, 3.203, 0.977], [5.44, 4.406, 7.854], [9.396, 6.737, 3.799], [8.962, 8.34, 1.643], [4.65, 3.515, 2.646]], "Si": [[7.579, 6.986, 9.442], [8.358, 3.834, 1.92], [0.48, 0.421, 0.633], [8.314, 3.548, 4.982], [5.921, 4.797, 6.405], [10.082, 7.164, 7.595], [1.114, 2.395, 9.72], [0.711, 4.91, 8.764], [6.23, 7.606, 6.942], [2.533, 9.635, 10.637], [1.991, 2.925, 7.093], [4.222, 6.468, 1.938], [4.493, 1.359, 6.723], [7.46, 9.815, 5.286], [1.714, 8.017, 7.078], [5.638, 0.187, 1.697], [0.144, 3.081, 2.097], [8.494, 7.902, 3.119], [5.399, 0.298, 4.008]]}}, "run_times": ["melt and quench on the learned potential PET-MAD-S 1.6 (with VASP's single points, to correct its pressure), 5 runs (97 to 102 atoms): 5,154 to 6,403 s each on 4 vCPUs (AMD EPYC).", "r²SCAN+rVV10 relaxation in VASP, 6 runs (97 to 102 atoms): 203 to 426 s each on 16 vCPUs (AMD EPYC, Intel Xeon).", "r²SCAN response to a field in VASP, 4 runs (97 to 102 atoms): 611 to 1,611 s each on 16 vCPUs (AMD EPYC, Intel Xeon).", "r²SCAN response to a field in VASP (again, by damped steps, as the Born charges had missed their sum rule), 4 runs (97 to 102 atoms): 1,085 to 2,347 s each on 16 vCPUs (AMD EPYC, Intel Xeon).", "r²SCAN+rVV10 force constants in VASP, 4 runs (97 to 102 atoms): 500 to 812 s each on 16 vCPUs (AMD EPYC).", "r²SCAN+rVV10 elastic constants in VASP, 6 runs (97 to 102 atoms): 584 to 1,267 s each on 16 vCPUs (AMD EPYC, Intel Xeon).", "HSE06 levels in VASP, 4 runs (97 to 102 atoms): 117 to 167 s each on 16 vCPUs (AMD EPYC, Intel Xeon).", "r²SCAN optical spectrum in VASP, 4 runs (97 to 102 atoms): 427 to 579 s each on 16 vCPUs (AMD EPYC, Intel Xeon).", "melt and quench on the learned potential PET-MAD-S 1.6 (102 atoms): 4,492 s on 4 vCPUs (AMD EPYC)."]}